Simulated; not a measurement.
{"formula": "CdZn3O4", "space_group": "P3m1", "property": "electric field gradients and quadrupole couplings", "method": {"name": "r²SCAN", "program": "dft", "known_error": "In our tests on 74 crystals, 83 quadrupole couplings of various elements lay typically 10% from the measured ones, and within 25% four times in five, though small ones can be far off."}, "notes": ["The gradients are for atoms at rest. Vzz is the tensor's principal value of largest size. A coupling is the size of eQVzz/h, for the isotope's tabulated quadrupole moment Q (Stone, IAEA, INDC(NDS)-0833, 2021). A site's number counts its element's sites in the structure's order.", "The remaining notes are on the crystal's structure and ground state.", "The gap of an oxide of Zn, Cd, In or tetravalent Sn in r²SCAN is often half the real one."], "caution": "The crystal's structure or ground state is in some doubt; see the notes after the results.", "structure": {"cell": {"a": 3.299, "c": 10.877}, "sites": [["Cd", "1a", 0, 0, 0], ["Zn", "1a", 0, 0, 0.4951], ["Zn", "1b", "1/3", "2/3", 0.2587], ["Zn", "1b", "1/3", "2/3", 0.7311], ["O", "1a", 0, 0, 0.2029], ["O", "1a", 0, 0, 0.6755], ["O", "1b", "1/3", "2/3", 0.4393], ["O", "1b", "1/3", "2/3", 0.9098]], "relaxed_in": "r²SCAN", "starting_structure": "a calculated one from the Materials Project"}, "values": {"sites": {"Cd": {"Vzz_1e21_V_per_m2": -1.41, "asymmetry": 0.0}, "Zn1": {"Vzz_1e21_V_per_m2": -0.84, "asymmetry": 0.0, "Vzz_axis": "along c (towards a neighbouring O)", "isotope": "67Zn", "quadrupole_coupling_size_MHz": 2.49, "highest_NQR_line_MHz": 0.746}, "Zn2": {"Vzz_1e21_V_per_m2": -0.78, "asymmetry": 0.0, "Vzz_axis": "along c (towards a neighbouring O)", "isotope": "67Zn", "quadrupole_coupling_size_MHz": 2.29, "highest_NQR_line_MHz": 0.687}, "Zn3": {"Vzz_1e21_V_per_m2": -0.32, "asymmetry": 0.0, "Vzz_axis": "along c (towards a neighbouring O)", "isotope": "67Zn", "quadrupole_coupling_size_MHz": 0.933, "highest_NQR_line_MHz": 0.28}, "O1": {"Vzz_1e21_V_per_m2": -0.2, "asymmetry": 0.0, "isotope": "17O", "quadrupole_coupling_size_MHz": 0.124, "highest_NQR_line_MHz": 0.037}, "O2": {"Vzz_1e21_V_per_m2": -0.52, "asymmetry": 0.0, "isotope": "17O", "quadrupole_coupling_size_MHz": 0.323, "highest_NQR_line_MHz": 0.097}, "O3": {"Vzz_1e21_V_per_m2": -0.49, "asymmetry": 0.0, "isotope": "17O", "quadrupole_coupling_size_MHz": 0.304, "highest_NQR_line_MHz": 0.091}, "O4": {"Vzz_1e21_V_per_m2": 4.02, "asymmetry": 0.0, "isotope": "17O", "quadrupole_coupling_size_MHz": 2.49, "highest_NQR_line_MHz": 0.747}}}, "ground_state": {"method": "r²SCAN", "program": "dft", "energy_above_hull_meV_per_atom": 56, "magnetic_order": "none"}, "notes_on_the_results": {"notes": ["The remaining notes are on the crystal's structure and ground state.", "Another structure of this formula, one from Alexandria in space group Pmn2_1, lies 31 meV per atom below the crystal."]}, "run_times": {"this_property": ["r²SCAN single point with electric field gradients (8 atoms, 484 k-points): 12 s on 4 vCPUs (AMD EPYC)."]}}